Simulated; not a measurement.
{"formula": "Mg4AgIn7", "space_group": "C2/m", "property": "orbital make-up of the electronic states", "method": {"name": "r²SCAN, with Löwdin's projections of the states", "program": "our DFT code", "known_error": "In our tests on 61 crystals, our DFT code and VASP agreed within 0.05 eV on a centre and 1 point on a share nine times in ten, but another choice of orbitals often changes a share by 10 to 60% of itself, and typically moves a centre by 0.1 eV, or by 0.3 for an early metal's d and 0.7 for a metal's p."}, "notes": ["Our DFT code projects the states on free atoms' orbitals, made orthogonal by Löwdin's method, and our own script averages over energy, so counts and shares are approximate.", "A shell's centre is the mean energy of the middle 80% of its filled states, over all its element's atoms, and its marks are the means around their 10% and 90% points. Its count includes its share of the bonds, so a formally empty shell has one too.", "Energies are from the Fermi level, and states are counted down to −12 eV, or −17 for In 5s and In 5p. A shell may have gaps between its marks, so its centre is a mean and needn't be a level. Weight in a distant band can pull a mark far out, and the centre too.", "Densities of states are of both spins, and are converged to about 5%, except beside narrow peaks and in dips. Those at the Fermi level are averaged over about 0.1 eV, so beside a steep edge they take in its tail.", "The rest of the states lies in shells that aren't named, such as most elements' outer s, or in no orbital, as between the atoms. Most metals' empty p shells aren't projected on, so their neighbours' counts and shares take in part of that weight.", "These states are calculated without spin–orbit coupling, which would split In 5p."], "values": {"filled_shells": {"Ag 4d": {"electrons_per_atom": 9.8, "centre_eV": -5.18, "lower_mark_eV": -5.7, "upper_mark_eV": -4.3}, "In 5s": {"electrons_per_atom": 1.4, "centre_eV": -5.2, "lower_mark_eV": -8.6, "upper_mark_eV": -1.2}, "In 5p": {"electrons_per_atom": 2.4, "centre_eV": -3.33, "lower_mark_eV": -7.3, "upper_mark_eV": -0.6}}, "states_at_the_fermi_level_per_eV_per_atom": 0.37, "mean_states_per_eV_per_atom_in_ranges_from_the_fermi_level": {"−1.5 to 0 eV": 0.36, "−0.3 to 0 eV": 0.35, "0 to 0.3 eV": 0.39, "0 to 1.5 eV": 0.4}, "shares_at_the_fermi_level_percent": {"In 5p": 58, "In 5s": 20, "Ag 4d": 1, "the rest": 21}, "states_at_the_fermi_level_per_eV_per_atom_of_its_element": {"Ag 4d": 0.053, "In 5s": 0.13, "In 5p": 0.36}}, "structure": {"cell": {"a": 10.007, "b": 4.457, "c": 12.908, "beta": 107.29}, "sites": [["Mg", "4i", 0.3381, 0, 0.5861], ["Mg", "4i", 0.345, 0, 0.8422], ["Ag", "2a", 0, 0, 0], ["In", "2c", 0, 0, 0.5], ["In", "4i", 0.0042, 0, 0.7578], ["In", "4i", 0.3282, 0, 0.0788], ["In", "4i", 0.3262, 0, 0.3315]], "relaxed_in": "r²SCAN", "starting_structure": "a calculated one from the Alexandria database"}, "ground_state": {"method": "r²SCAN", "program": "our DFT code", "energy_above_hull_meV_per_atom": 43, "magnetic_order": "none"}, "notes_on_the_results": {"notes": ["Within 1.5 eV of the Fermi level the density of states, per eV and atom and averaged over about 0.1 eV, is highest (0.43) at +1.10 eV. Within 1.5 eV of the Fermi level it is lowest (0.35) at −1.15 eV."]}, "run_times": {"this_property": ["Our DFT code, r²SCAN single point with density of states (12 atoms, 9×9×9 k-mesh, 17×17×17 k-mesh for the density of states): 2.6 min on 16 vCPUs (AMD EPYC)."]}}